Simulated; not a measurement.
{"conductor": "CoSi (B20)", "space_group": "P2_13 (198)", "shape": "a free-standing (100) film with both faces ending in Co and Si that, as cut, lies 0.87 Å above the next layer, of Co and Si", "atoms_in_the_bare_cut's_repeat": "Co36Si36", "nominal_thickness_nm_at_r²SCAN's_lattice": 3.94, "series": ["The (100) films of CoSi (B20) with both faces ending in Co and Si that, as cut, lies 0.87 Å above the next layer, of Co and Si"], "about": "The ballistic conductance counts the channels that are open along the current, with the atoms at rest. It's the most that this perfect periodic structure could pass, with ideal contacts, and isn't a resistivity: a real line conducts far less once it's longer than a mean free path, and roughness can scatter its surface's states most.", "method": "Plane-wave PAW DFT in VASP, in r²SCAN, PBEsol and RPBE, at 450 eV, with the datasets Si and Co, about 15 Å of vacuum and no dipole correction. The structure is r²SCAN's, and in PBEsol and RPBE it's scaled evenly to that method's own bulk volume, without being relaxed again. The self-consistent run, which gives the work function, has a Gaussian smearing of 0.06 eV, and k-points that span 60 Å or more. In its fixed potential we took the bands and their slopes at 196 k-points in r²SCAN. Our own script then continued each level linearly across its cell of that mesh, found the chemical potential at 300 K, and averaged the number of open channels over the electrons' energies. The bulk's values are calculated likewise, along the same direction. The nominal thickness is that of a layer that holds the conductor's atoms at the bulk's mean volume for an atom. The excess energy is at 0 K, over as much of the bulk crystal as its atoms make. 1 fΩ m² is 10⁻¹⁵ Ω m², and one quantum is 77.5 µS.", "structure_found_by": "It's a flat cut through the crystal. It keeps r²SCAN's bulk lattice along its plane, in the shortest repeat. PBEsol relaxed all its atoms, both as cut and from a shaken start with no symmetry. The shaken one ended no lower, to within 17 meV, so r²SCAN then relaxed the other. Longer repeats and other packings weren't searched, so it needn't be the lowest form, and a real film might reconstruct or break up. r²SCAN's relaxation has 0.1 eV of smearing, and k-points that span 40 Å or more. With those it also tried a start with parallel moments and one with mixed signs, and larger moments where a start didn't settle. Moments lowered it, but were all under 0.1 μB once it had relaxed again, so the final runs start with no spin.", "tests": "Our sums gave free electrons' exact conductance within 1% in one, two and three dimensions, but they can miscount at a node or a small gap, usually upwards, unless the mesh there is very fine. Several metals' bulk conductances are within about 1% of those that a second code, our DFT code, gave by another method, and CoSi's and CuAl2's within 3%. A finer mesh moved most tested bulks' by at most about 1%. In seven films, of Cu, Ru, Mo, NiAl, MoP, CoSi and NbAs, a cutoff of 600 eV, 5 Å more vacuum, denser k-points or a finer mesh for the bands moved r²SCAN's conductance by at most 1.1%, its excess energy by 0.4% and its work function by 0.03 eV (0.7%). ", "lab_check": "The conductance hasn't been checked against measurements. The work functions missed our check, on 24 clean faces of ten elements, in films of 1.5 nm or more, against Derry, Kern and Worth's recommended values (as arXiv:1902.07811 quotes them). On average r²SCAN's were 0.28 eV (5.9%) off, PBEsol's 0.20 eV (4.2%) and RPBE's 0.41 eV (8.7%), mostly too low, where our mark was 5%. Their changes between faces were 38 to 43% off, against a mark of 35%, though about 89% had the right sign.", "results": {"r²SCAN": {"ballistic_conductance_along": {"[010]": {"in_quanta_of_2e2_over_h_per_nm_of_width": 7.13, "per_area_of_the_cross_section_per_fOhm_m2": 0.14, "the_bulk's_per_fOhm_m2": 0.0657, "over_the_bulk's": 2.13, "quanta_with_the_chemical_potential_shifted_by_eV": {"-0.2": 16.2, "-0.1": 8.96, "+0.1": 6.58, "+0.2": 8.03}, "conductivity_over_the_bulk's_if_all_states_had_one_lifetime": 1.9}, "[001]": {"in_quanta_of_2e2_over_h_per_nm_of_width": 6.16, "per_area_of_the_cross_section_per_fOhm_m2": 0.121, "the_bulk's_per_fOhm_m2": 0.0657, "over_the_bulk's": 1.84, "quanta_with_the_chemical_potential_shifted_by_eV": {"-0.2": 15.8, "-0.1": 8.56, "+0.1": 6.93, "+0.2": 7.45}, "conductivity_over_the_bulk's_if_all_states_had_one_lifetime": 1.65}}, "density_of_states_at_the_chemical_potential_per_eV_and_atom_of_the_conductor": 0.257, "the_bulk's_density_of_states": 0.141, "work_function_eV": 4.52, "excess_energy_eV_per_atom": 0.07, "excess_energy_per_nominal_surface_J_m2": 2.12}, "PBEsol": {"lengths_scaled_by": 1.0007, "ballistic_conductance_along": {"[010]": {"in_quanta_of_2e2_over_h_per_nm_of_width": 7.5, "per_area_of_the_cross_section_per_fOhm_m2": 0.147, "the_bulk's_per_fOhm_m2": 0.0757, "over_the_bulk's": 1.95, "quanta_with_the_chemical_potential_shifted_by_eV": {"-0.2": 16.6, "-0.1": 9.61, "+0.1": 7.2, "+0.2": 8.59}, "conductivity_over_the_bulk's_if_all_states_had_one_lifetime": 1.76}, "[001]": {"in_quanta_of_2e2_over_h_per_nm_of_width": 6.38, "per_area_of_the_cross_section_per_fOhm_m2": 0.125, "the_bulk's_per_fOhm_m2": 0.0757, "over_the_bulk's": 1.66, "quanta_with_the_chemical_potential_shifted_by_eV": {"-0.2": 16.1, "-0.1": 8.99, "+0.1": 7.07, "+0.2": 7.66}, "conductivity_over_the_bulk's_if_all_states_had_one_lifetime": 1.45}}, "density_of_states_at_the_chemical_potential_per_eV_and_atom_of_the_conductor": 0.269, "the_bulk's_density_of_states": 0.159, "work_function_eV": 4.6, "excess_energy_eV_per_atom": 0.076, "excess_energy_per_nominal_surface_J_m2": 2.27}, "RPBE": {"lengths_scaled_by": 1.0161, "ballistic_conductance_along": {"[010]": {"in_quanta_of_2e2_over_h_per_nm_of_width": 7.51, "per_area_of_the_cross_section_per_fOhm_m2": 0.145, "the_bulk's_per_fOhm_m2": 0.0754, "over_the_bulk's": 1.93, "quanta_with_the_chemical_potential_shifted_by_eV": {"-0.2": 17.0, "-0.1": 9.97, "+0.1": 7.21, "+0.2": 8.78}, "conductivity_over_the_bulk's_if_all_states_had_one_lifetime": 1.73}, "[001]": {"in_quanta_of_2e2_over_h_per_nm_of_width": 6.42, "per_area_of_the_cross_section_per_fOhm_m2": 0.124, "the_bulk's_per_fOhm_m2": 0.0754, "over_the_bulk's": 1.65, "quanta_with_the_chemical_potential_shifted_by_eV": {"-0.2": 16.4, "-0.1": 9.54, "+0.1": 7.04, "+0.2": 7.74}, "conductivity_over_the_bulk's_if_all_states_had_one_lifetime": 1.44}}, "density_of_states_at_the_chemical_potential_per_eV_and_atom_of_the_conductor": 0.293, "the_bulk's_density_of_states": 0.172, "work_function_eV": 4.41, "excess_energy_eV_per_atom": 0.06, "excess_energy_per_nominal_surface_J_m2": 1.74}}, "agreement_on_the_conductance_per_area": {"[010]": {"range_across_methods_as_percent_of_their_mean": 5, "it_is": "above the bulk's in every method"}, "[001]": {"range_across_methods_as_percent_of_their_mean": 4, "it_is": "above the bulk's in every method"}}, "structure_in_r²SCAN": {"repeat_A": [[4.3833, 0.0, 0.0], [0.0, 4.3833, 0.0]], "currents'_directions": {"[010]": [1.0, 0.0, 0.0], "[001]": [0.0, 1.0, 0.0]}, "atoms_A": [["Co", 5.896, 3.761, 7.642], ["Si", 5.092, 5.964, 7.611], ["Si", 3.698, 3.704, 8.239], ["Co", 7.248, 5.93, 8.434], ["Co", 5.013, 5.025, 9.725], ["Si", 5.89, 2.869, 9.742], ["Si", 7.257, 5.05, 10.553], ["Co", 3.75, 2.817, 10.605], ["Co", 5.934, 3.732, 11.894], ["Si", 5.067, 5.882, 11.941], ["Si", 3.697, 3.691, 12.754], ["Co", 7.212, 5.93, 12.802], ["Co", 5.019, 5.017, 14.084], ["Si", 5.89, 2.872, 14.13], ["Si", 7.259, 5.066, 14.95], ["Co", 3.745, 2.827, 14.998], ["Co", 5.936, 3.744, 16.276], ["Si", 5.068, 5.889, 16.323], ["Si", 3.698, 3.697, 17.144], ["Co", 7.213, 5.935, 17.192], ["Co", 5.022, 5.021, 18.469], ["Si", 5.89, 2.877, 18.516], ["Si", 7.26, 5.068, 19.338], ["Co", 3.745, 2.83, 19.384], ["Co", 5.936, 3.745, 20.662], ["Si", 5.069, 5.89, 20.709], ["Si", 3.698, 3.698, 21.53], ["Co", 7.214, 5.936, 21.577], ["Co", 5.022, 5.022, 22.855], ["Si", 5.89, 2.877, 22.901], ["Si", 7.26, 5.068, 23.723], ["Co", 3.745, 2.83, 23.769], ["Co", 5.936, 3.745, 25.047], ["Si", 5.068, 5.89, 25.093], ["Si", 3.698, 3.698, 25.915], ["Co", 7.214, 5.936, 25.961], ["Co", 5.022, 5.022, 27.239], ["Si", 5.89, 2.877, 27.285], ["Si", 7.26, 5.068, 28.107], ["Co", 3.745, 2.83, 28.153], ["Co", 5.936, 3.745, 29.431], ["Si", 5.069, 5.89, 29.477], ["Si", 3.698, 3.698, 30.299], ["Co", 7.214, 5.936, 30.345], ["Co", 5.022, 5.022, 31.623], ["Si", 5.89, 2.877, 31.67], ["Si", 7.26, 5.069, 32.491], ["Co", 3.745, 2.83, 32.538], ["Co", 5.936, 3.745, 33.816], ["Si", 5.069, 5.89, 33.862], ["Si", 3.698, 3.698, 34.684], ["Co", 7.214, 5.937, 34.731], ["Co", 5.022, 5.023, 36.008], ["Si", 5.89, 2.878, 36.056], ["Si", 7.26, 5.07, 36.877], ["Co", 3.744, 2.831, 36.924], ["Co", 5.936, 3.748, 38.202], ["Si", 5.068, 5.892, 38.25], ["Si", 3.699, 3.703, 39.07], ["Co", 7.211, 5.942, 39.116], ["Co", 5.02, 5.029, 40.398], ["Si", 5.889, 2.884, 40.446], ["Si", 7.259, 5.076, 41.259], ["Co", 3.742, 2.843, 41.306], ["Co", 5.942, 3.758, 42.595], ["Si", 5.065, 5.909, 42.647], ["Si", 3.698, 3.706, 43.458], ["Co", 7.205, 5.934, 43.475], ["Co", 5.056, 5.028, 44.766], ["Si", 5.889, 2.871, 44.961], ["Si", 7.284, 4.994, 45.589], ["Co", 3.704, 2.814, 45.558]]}, "run_times": ["r²SCAN relaxation of a bulk crystal, in VASP, 2 runs (8 atoms): 38 to 70 s each on 16 vCPUs (AMD EPYC).", "r²SCAN bands of a bulk crystal, in VASP (8 atoms): 986 s on 32 vCPUs (Intel Xeon).", "PBEsol relaxation of a bulk crystal, in VASP, 2 runs (8 atoms): 15 to 37 s each on 16 vCPUs (AMD EPYC).", "PBEsol bands of a bulk crystal, in VASP (8 atoms): 560 s on 32 vCPUs (AMD EPYC).", "RPBE relaxation of a bulk crystal, in VASP, 2 runs (8 atoms): 25 to 71 s each on 16 vCPUs (AMD EPYC).", "RPBE bands of a bulk crystal, in VASP (8 atoms): 476 s on 32 vCPUs (Intel Xeon).", "PBEsol relaxation of a film, in VASP, 2 runs (72 atoms): 4,264 to 11,154 s each on 32 vCPUs (AMD EPYC).", "r²SCAN relaxation of a film, in VASP, 2 runs (72 atoms): 4,230 to 14,909 s each on 32 vCPUs (AMD EPYC).", "r²SCAN single point of a film, in VASP, 2 runs (72 atoms): 24,151 to 48,584 s each on 32 vCPUs (AMD EPYC).", "single point or bands in VASP, with no result as it passed its time limit, 2 runs: 60,004 s each on 32 vCPUs (AMD EPYC, Intel Xeon).", "r²SCAN bands of a film, in VASP (72 atoms): 20,475 s on 32 vCPUs (AMD EPYC).", "r²SCAN single point of a bulk crystal, in VASP (8 atoms): 175 s on 16 vCPUs (AMD EPYC).", "PBEsol bands of a film, in VASP (72 atoms): 14,361 s on 32 vCPUs (AMD EPYC).", "PBEsol single point of a bulk crystal, in VASP (8 atoms): 135 s on 16 vCPUs (Intel Xeon).", "RPBE bands of a film, in VASP (72 atoms): 10,594 s on 32 vCPUs (Intel Xeon).", "RPBE single point of a bulk crystal, in VASP (8 atoms): 84 s on 16 vCPUs (AMD EPYC)."]}